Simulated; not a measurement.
{"formula": "Ca2Rh5Si4", "space_group": "Fmmm", "property": "orbital make-up of the electronic states", "method": {"name": "r²SCAN, with Löwdin's projections of the states", "program": "our DFT code", "known_error": "In our tests on 61 crystals, our DFT code and VASP agreed within 0.05 eV on a centre and 1 point on a share nine times in ten, but another choice of orbitals often changes a share by 10 to 60% of itself, and typically moves a centre by 0.1 eV, or by 0.3 for an early metal's d and 0.7 for a metal's p."}, "notes": ["Our DFT code projects the states on free atoms' orbitals, made orthogonal by Löwdin's method, and our own script averages over energy, so counts and shares are approximate.", "A shell's centre is the mean energy of the middle 80% of its filled states, over all its element's atoms, and its marks are the means around their 10% and 90% points. Its count includes its share of the bonds, so a formally empty shell has one too.", "Energies are from the Fermi level, and states are counted down to −12 eV, or −17 for Si 3p. A shell may have gaps between its marks, so its centre is a mean and needn't be a level. Weight in a distant band can pull a mark far out, and the centre too.", "Densities of states are of both spins, and are converged to about 5%, except beside narrow peaks and in dips. Those at the Fermi level are averaged over about 0.1 eV, so beside a steep edge they take in its tail.", "The rest of the states lies in shells that aren't named, such as most elements' outer s, or in no orbital, as between the atoms. Most metals' empty p shells aren't projected on, so their neighbours' counts and shares take in part of that weight.", "The empty d shell of Ca is projected on for the shares, and not for the counts.", "The d shell of Ca is wide enough to take in part of the neighbours' states, so its weight at the Fermi level can be too high."], "structure": {"cell": {"a": 5.647, "b": 9.778, "c": 13.563}, "sites": [["Ca", "8i", 0, 0, 0.3716], ["Rh", "4a", 0, 0, 0], ["Rh", "8e", 0.25, 0.25, 0], ["Rh", "8f", 0.25, 0.25, 0.25], ["Si", "16m", 0, 0.1574, 0.1301]], "relaxed_in": "r²SCAN", "starting_structure": "a calculated one from the Alexandria database"}, "values": {"filled_shells": {"Rh 4d": {"electrons_per_atom": 8.5, "centre_eV": -3.22, "lower_mark_eV": -5.7, "upper_mark_eV": -1.4}, "Si 3p": {"electrons_per_atom": 2.8, "centre_eV": -4.07, "lower_mark_eV": -6.3, "upper_mark_eV": -1.1}}, "states_at_the_fermi_level_per_eV_per_atom": 0.44, "mean_states_per_eV_per_atom_in_ranges_from_the_fermi_level": {"−1.5 to 0 eV": 0.46, "−0.3 to 0 eV": 0.35, "0 to 0.3 eV": 0.4, "0 to 1.5 eV": 0.45}, "shares_at_the_fermi_level_percent": {"Rh 4d": 43, "Si 3p": 28, "Ca 3d": 12, "the rest": 18}, "states_at_the_fermi_level_per_eV_per_atom_of_its_element": {"Ca 3d": 0.29, "Rh 4d": 0.42, "Si 3p": 0.34}}, "ground_state": {"method": "r²SCAN", "program": "our DFT code", "energy_above_hull_meV_per_atom": 80, "magnetic_order": "none"}, "notes_on_the_results": {"notes": ["Within 1.5 eV of the Fermi level the density of states, per eV and atom and averaged over about 0.1 eV, is highest (1.07) at the lower end of that range. Within 1.5 eV of the Fermi level it is lowest (0.23) at −0.60 eV."]}, "run_times": {"this_property": ["Our DFT code, r²SCAN single point with density of states, 2 runs (11 atoms, 8×8×8 k-mesh, 14×14×14 k-mesh for the density of states): 31 to 32 s each on 16 vCPUs (AMD EPYC).", "Of these, the runs added for the analysis of the shells (methods run: r²SCAN) used 8.3 vCPU-minutes.", "Of these, the runs added for the analysis of the Fermi level (methods run: r²SCAN) used 8.5 vCPU-minutes.", "A calculation may also rest on runs that weren't added for it."]}}